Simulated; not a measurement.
{"material": "amorphous Ta₀.₉La₀.₁O₂.₄ on monolayer MoS₂", "family": "amorphous insulators on monolayer channels", "design": {"channel": "MoS2", "host": "Ta", "guest": "La", "share": 0.1, "nitrogen": 0}, "what": "one periodic stack of amorphous Ta₀.₉La₀.₁O₂.₄ and monolayer MoS₂, with two interfaces", "formula": "La3Mo12Ta27H8O76S24", "method": "A stack is periodic, with one perfect trigonal prismatic sheet of 12 formula units between the two faces of a film of the insulator. The film was melted and quenched alone by the learned potential PET-MAD, with every mass set to 25 u, and four hydrogens on each face, which extra anions balance (two H₂O in an oxide). Restraints kept it within 21 Å, the anions apart, and each hydrogen on an anion near its face. That potential, with D3's dispersion, laid the sheet on the film and set the stack's height. Then r²SCAN+rVV10 relaxed its atoms for up to about eight steps at Γ, and r²SCAN at one other k-point lined up the sheet and the film's middle by the potentials at their atoms. The insulator's edges are medians over 6 cells of the glass alone, which PET-MAD quenched and r²SCAN relaxed. They are from PBE0 with 1/ε∞ of exact exchange, in one snapshot of PET-MAD's zero-point and 300 K vibrations. The sheet is cut from the 2H crystal, as r²SCAN+rVV10 relaxes that. Its edges are the free sheet's in HSE06, each moved as spin–orbit coupling moves r²SCAN's. The code is our DFT code, but for the crystal, the spin–orbit shifts and the glass's ε∞, which are VASP's.", "check_against_measurements": {"summary": "This method failed its check, against 20 barriers for holes by photoemission on MoS₂ and WS₂ of one or more layers. A change of insulator was 1.31 eV off (root mean square), where 0.5 was allowed and predicting no change gives 1.28. The values were 1.0 eV off, and the worst, one each of TiO₂ and ZnO, 2.5 eV. Three changes of channel on silica were 0.95 eV off, against 0.57. Six conduction edges by internal photoemission were from 0.4 eV too low to 1.4 eV too high. These figures are from before hydrogen was tethered to the anions in the melt. The channel's gap, which the barrier for electrons subtracts, is unchecked, as are the density, the permittivity and the bonds.", "properties": {}}, "caveats": ["The barriers rest on the dipoles of the film's faces, which the potential and the assumed amount of hydrogen set, and the standard errors leave that out. The potential feels no long-range field, and nothing keeps a film unpolarised. So a stack's barriers are for the film's middle, between faces whose own can differ by 2 eV. An insulator that is grown on a sheet may meet it quite differently, and its screening of the sheet's gap isn't included.", "A stack has a gap if r²SCAN gives it over 0.3 eV at its one k-point. The others are averaged in, and the mean is unsound if they are the majority.", "By our own rule, a cell is partly crystallised if its cations' strongest Bragg peak is over half a perfect crystal's. Glassy ones have 0.15 to 0.4 of it, and some lie between.", "The hybrid's gaps of these glasses can miss those of real films by about 2 eV either way. Silica's is 9.9 eV against a measured 8.9 (Afanas'ev and Stesmans, 2000).", "The quick quench leaves defects in some films, such as molecules of water, or silicon with under four anions."], "this_stack": {"electron_barrier_ev": 0.687, "hole_barrier_ev": 2.8, "r2scan_gap_at_one_k_point_ev": 2.028}, "mean_of_all_stacks": {"electron_barrier_ev": 1.237, "hole_barrier_ev": 2.247, "percent_with_a_gap": 100.0}, "partly_crystallised": false, "strongest_bragg_peak_of_the_cations": 0.203, "closest_pair_across_without_hydrogen": {"atoms": "S–O", "angstrom": 2.91}, "hydrogens_on_no_anion": 0, "oxygens_with_two_or_more_hydrogens": 0, "quench_ps": 13.8, "structure_from_learned_potential": {"lattice_angstrom": [[11.0, 0.0, 0.0], [-5.5, 9.526, 0.0], [0.0, 0.0, 25.72]], "sites_fractional": [["Mo", 0.1755, 0.6857, 0.0632], ["S", 0.8409, 0.3527, 0.0023], ["S", 0.8421, 0.3535, 0.1231], ["Mo", 0.341, 0.0187, 0.0635], ["S", 0.0092, 0.6871, 0.0028], ["S", 0.0089, 0.6874, 0.1226], ["Mo", 0.1748, 0.1854, 0.0633], ["S", 0.8412, 0.8523, 0.0028], ["S", 0.8414, 0.8529, 0.1235], ["Mo", 0.3411, 0.519, 0.0634], ["S", 0.0082, 0.1853, 0.0024], ["S", 0.008, 0.1877, 0.1228], ["Mo", 0.5072, 0.8515, 0.0636], ["S", 0.176, 0.5201, 0.0026], ["S", 0.1741, 0.5187, 0.1235], ["Mo", 0.5085, 0.3532, 0.0638], ["S", 0.1751, 0.0192, 0.0028], ["S", 0.1742, 0.0194, 0.1239], ["Mo", 0.6748, 0.6859, 0.0634], ["S", 0.3419, 0.3525, 0.0032], ["S", 0.3409, 0.3527, 0.1239], ["Mo", 0.8413, 0.0189, 0.0631], ["S", 0.5078, 0.6855, 0.0031], ["S", 0.5077, 0.6852, 0.1238], ["Mo", 0.6747, 0.1864, 0.0632], ["S", 0.3414, 0.852, 0.0032], ["S", 0.3409, 0.852, 0.124], ["Mo", 0.8415, 0.5199, 0.0628], ["S", 0.5084, 0.1871, 0.0035], ["S", 0.5087, 0.1864, 0.1241], ["Mo", 0.0083, 0.8537, 0.0631], ["S", 0.6742, 0.5196, 0.0028], ["S", 0.6758, 0.5205, 0.1238], ["Mo", 0.0085, 0.3534, 0.0625], ["S", 0.6737, 0.0188, 0.003], ["S", 0.6749, 0.0197, 0.1236], ["O", 0.5348, 0.9915, 0.831], ["O", 0.983, 0.0508, 0.7399], ["O", 0.4313, 0.3664, 0.4741], ["O", 0.3039, 0.0958, 0.3396], ["O", 0.286, 0.3874, 0.5501], ["La", 0.9137, 0.6573, 0.3902], ["Ta", 0.5992, 0.9148, 0.4732], ["O", 0.7019, 0.5215, 0.5266], ["O", 0.4168, 0.1385, 0.6834], ["Ta", 0.6937, 0.3727, 0.5871], ["Ta", 0.2209, 0.2413, 0.5003], ["O", 0.3321, 0.4208, 0.6454], ["O", 0.6849, 0.5083, 0.4225], ["O", 0.0187, 0.4505, 0.6433], ["O", 0.4336, 0.4033, 0.3423], ["O", 0.9032, 0.5443, 0.2324], ["Ta", 0.0191, 0.0649, 0.6718], ["O", 0.8, 0.5576, 0.6193], ["Ta", 0.6741, 0.8483, 0.6445], ["O", 0.0627, 0.3013, 0.8165], ["O", 0.2516, 0.7826, 0.8367], ["O", 0.3637, 0.0246, 0.9127], ["Ta", 0.9167, 0.2582, 0.5131], ["O", 0.1229, 0.5328, 0.7393], ["O", 0.5159, 0.3334, 0.6077], ["Ta", 0.1788, 0.9143, 0.5679], ["O", 0.8855, 0.7619, 0.4647], ["Ta", 0.5233, 0.6027, 0.7593], ["Ta", 0.1145, 0.4434, 0.4024], ["O", 0.3525, 0.9742, 0.5994], ["O", 0.5539, 0.2154, 0.414], ["O", 0.4574, 0.9647, 0.4764], ["O", 0.991, 0.6736, 0.701], ["O", 0.5862, 0.0531, 0.7222], ["O", 0.053, 0.2444, 0.6327], ["O", 0.2175, 0.0948, 0.5441], ["O", 0.5712, 0.7102, 0.6931], ["O", 0.2065, 0.3264, 0.2613], ["O", 0.8531, 0.8472, 0.6685], ["O", 0.0756, 0.419, 0.5438], ["La", 0.4753, 0.5712, 0.4103], ["Ta", 0.9366, 0.7378, 0.6428], ["O", 0.1958, 0.8289, 0.5076], ["O", 0.7033, 0.2786, 0.6516], ["O", 0.6783, 0.7345, 0.367], ["O", 0.021, 0.5387, 0.8355], ["Ta", 0.9571, 0.4617, 0.2841], ["O", 0.3993, 0.724, 0.4555], ["O", 0.5542, 0.9222, 0.6309], ["Ta", 0.5902, 0.3553, 0.4646], ["O", 0.9554, 0.0238, 0.4179], ["O", 0.6842, 0.767, 0.5844], ["Ta", 0.6035, 0.1389, 0.7869], ["O", 0.0026, 0.0708, 0.2311], ["O", 0.8493, 0.4632, 0.3367], ["O", 0.1503, 0.8705, 0.4079], ["O", 0.5084, 0.4276, 0.7228], ["O", 0.1983, 0.3693, 0.4448], ["O", 0.826, 0.2886, 0.5743], ["O", 0.3618, 0.4422, 0.7993], ["O", 0.3825, 0.8889, 0.3782], ["O", 0.8403, 0.0425, 0.3121], ["O", 0.2788, 0.5499, 0.3663], ["Ta", 0.439, 0.9846, 0.6668], ["O", 0.7803, 0.2861, 0.8078], ["Ta", 0.4631, 0.0795, 0.3604], ["La", 0.1893, 0.1869, 0.7904], ["O", 0.6797, 0.6611, 0.7912], ["O", 0.8244, 0.0548, 0.6519], ["O", 0.6454, 0.7647, 0.4859], ["O", 0.8985, 0.2809, 0.7229], ["Ta", 0.808, 0.9235, 0.3689], ["Ta", 0.7769, 0.7188, 0.5216], ["O", 0.9262, 0.3368, 0.4493], ["O", 0.0171, 0.344, 0.3399], ["O", 0.2283, 0.1354, 0.4409], ["O", 0.138, 0.6142, 0.2968], ["Ta", 0.2829, 0.8073, 0.444], ["O", 0.1028, 0.7364, 0.6135], ["O", 0.0972, 0.9562, 0.6398], ["O", 0.4504, 0.7144, 0.7912], ["O", 0.2967, 0.8255, 0.6984], ["Ta", 0.8664, 0.258, 0.6532], ["O", 0.4194, 0.2408, 0.2471], ["Ta", 0.143, 0.6374, 0.6791], ["O", 0.4507, 0.1623, 0.8007], ["Ta", 0.3325, 0.9832, 0.8471], ["O", 0.0265, 0.1691, 0.5132], ["O", 0.1194, 0.6162, 0.425], ["O", 0.6723, 0.9639, 0.4071], ["O", 0.2703, 0.6198, 0.6297], ["O", 0.6278, 0.2701, 0.5226], ["Ta", 0.9817, 0.3937, 0.7895], ["Ta", 0.1162, 0.0176, 0.3874], ["Ta", 0.191, 0.4337, 0.6035], ["O", 0.5673, 0.1241, 0.3047], ["O", 0.1259, 0.1614, 0.3358], ["O", 0.9525, 0.8696, 0.3468], ["Ta", 0.0087, 0.201, 0.2818], ["O", 0.2152, 0.1911, 0.6962], ["Ta", 0.4059, 0.3102, 0.67], ["O", 0.1814, 0.009, 0.833], ["O", 0.9284, 0.2955, 0.2467], ["O", 0.9458, 0.8075, 0.5651], ["Ta", 0.3157, 0.268, 0.2997], ["O", 0.7432, 0.0634, 0.5102], ["H", 0.9287, 0.5889, 0.1987], ["H", 0.926, 0.976, 0.2284], ["H", 0.2123, 0.6106, 0.3171], ["H", 0.4872, 0.2101, 0.2528], ["H", 0.5109, 0.8057, 0.8064], ["H", 0.3169, 0.4797, 0.821], ["H", 0.0969, 0.6378, 0.8391], ["H", 0.3069, 0.7446, 0.8215]]}, "structure_after_r2scan": {"lattice_angstrom": [[11.0, 0.0, 0.0], [-5.5, 9.526, 0.0], [0.0, 0.0, 25.72]], "sites_fractional": [["Mo", 0.1844, 0.7019, 0.0651], ["S", 0.8494, 0.3686, 0.0035], ["S", 0.8501, 0.3681, 0.1248], ["Mo", 0.3502, 0.0351, 0.0649], ["S", 0.0177, 0.7028, 0.0042], ["S", 0.0171, 0.7022, 0.1249], ["Mo", 0.1836, 0.202, 0.0648], ["S", 0.8502, 0.8687, 0.0043], ["S", 0.85, 0.8692, 0.1254], ["Mo", 0.3501, 0.5351, 0.0651], ["S", 0.017, 0.2019, 0.0036], ["S", 0.0172, 0.2042, 0.1247], ["Mo", 0.517, 0.8685, 0.0653], ["S", 0.1847, 0.5363, 0.0039], ["S", 0.1827, 0.5343, 0.1257], ["Mo", 0.517, 0.3686, 0.0652], ["S", 0.1839, 0.0354, 0.0041], ["S", 0.184, 0.0361, 0.1257], ["Mo", 0.6833, 0.7016, 0.065], ["S", 0.3505, 0.3687, 0.0043], ["S", 0.3499, 0.3682, 0.1258], ["Mo", 0.8502, 0.036, 0.0647], ["S", 0.5168, 0.7019, 0.0044], ["S", 0.5167, 0.7015, 0.1259], ["Mo", 0.6833, 0.2018, 0.0646], ["S", 0.3505, 0.868, 0.0047], ["S", 0.3505, 0.8687, 0.126], ["Mo", 0.8496, 0.535, 0.0645], ["S", 0.5166, 0.2022, 0.0044], ["S", 0.5174, 0.2017, 0.1256], ["Mo", 0.0174, 0.8698, 0.0649], ["S", 0.6828, 0.5351, 0.0041], ["S", 0.6837, 0.535, 0.1257], ["Mo", 0.0169, 0.3692, 0.064], ["S", 0.6828, 0.0347, 0.004], ["S", 0.6841, 0.036, 0.1257], ["O", 0.5367, 0.9865, 0.8301], ["O", 0.9837, 0.0532, 0.74], ["O", 0.4282, 0.3531, 0.4739], ["O", 0.2928, 0.0818, 0.3381], ["O", 0.2816, 0.3902, 0.5463], ["La", 0.9109, 0.6463, 0.3866], ["Ta", 0.5927, 0.9071, 0.4728], ["O", 0.7002, 0.5212, 0.5282], ["O", 0.4167, 0.1352, 0.6825], ["Ta", 0.6951, 0.3724, 0.5853], ["Ta", 0.219, 0.2375, 0.4996], ["O", 0.3304, 0.4128, 0.6405], ["O", 0.6853, 0.496, 0.4225], ["O", 0.0176, 0.4489, 0.6434], ["O", 0.4225, 0.3889, 0.3454], ["O", 0.9065, 0.5389, 0.2327], ["Ta", 0.0189, 0.0652, 0.672], ["O", 0.799, 0.5546, 0.6199], ["Ta", 0.6753, 0.8481, 0.6435], ["O", 0.0697, 0.3049, 0.8163], ["O", 0.2562, 0.7785, 0.8393], ["O", 0.3677, 0.0294, 0.9123], ["Ta", 0.9093, 0.2505, 0.5126], ["O", 0.1221, 0.5316, 0.7388], ["O", 0.514, 0.3237, 0.6044], ["Ta", 0.1767, 0.9121, 0.568], ["O", 0.8811, 0.7505, 0.4622], ["Ta", 0.526, 0.6014, 0.7571], ["Ta", 0.1133, 0.4384, 0.4016], ["O", 0.3505, 0.9701, 0.5987], ["O", 0.5429, 0.1986, 0.4095], ["O", 0.4528, 0.9612, 0.4733], ["O", 0.9904, 0.6723, 0.7009], ["O", 0.5866, 0.0495, 0.7215], ["O", 0.0518, 0.2432, 0.6329], ["O", 0.2153, 0.0936, 0.5447], ["O", 0.568, 0.7071, 0.6905], ["O", 0.1981, 0.3184, 0.2627], ["O", 0.853, 0.8475, 0.6689], ["O", 0.0677, 0.4144, 0.5432], ["La", 0.4694, 0.561, 0.4118], ["Ta", 0.935, 0.736, 0.6428], ["O", 0.1934, 0.8266, 0.5079], ["O", 0.7039, 0.2817, 0.6523], ["O", 0.6702, 0.7228, 0.3673], ["O", 0.0222, 0.5399, 0.8352], ["Ta", 0.9407, 0.4465, 0.2869], ["O", 0.3962, 0.7187, 0.4575], ["O", 0.5571, 0.9245, 0.629], ["Ta", 0.5842, 0.3377, 0.4601], ["O", 0.9472, 0.0125, 0.4177], ["O", 0.6877, 0.7699, 0.5831], ["Ta", 0.6074, 0.1356, 0.7869], ["O", 0.9939, 0.0635, 0.2296], ["O", 0.8155, 0.438, 0.3332], ["O", 0.1456, 0.8617, 0.4078], ["O", 0.5103, 0.428, 0.719], ["O", 0.1977, 0.3619, 0.4426], ["O", 0.8224, 0.2817, 0.5758], ["O", 0.3688, 0.4386, 0.7985], ["O", 0.37, 0.87, 0.3762], ["O", 0.8334, 0.0326, 0.3128], ["O", 0.2775, 0.5482, 0.3669], ["Ta", 0.4407, 0.9823, 0.6661], ["O", 0.7832, 0.2816, 0.8099], ["Ta", 0.4506, 0.06, 0.3567], ["La", 0.1902, 0.1831, 0.7912], ["O", 0.6862, 0.6651, 0.7864], ["O", 0.8247, 0.0544, 0.6527], ["O", 0.6432, 0.7587, 0.4849], ["O", 0.8987, 0.2821, 0.7235], ["Ta", 0.7999, 0.9119, 0.3688], ["Ta", 0.7771, 0.7154, 0.5202], ["O", 0.9226, 0.3276, 0.4484], ["O", 0.0125, 0.3402, 0.3391], ["O", 0.219, 0.1255, 0.4406], ["O", 0.103, 0.6157, 0.3113], ["Ta", 0.2766, 0.7997, 0.444], ["O", 0.1013, 0.7345, 0.6139], ["O", 0.0946, 0.9542, 0.6394], ["O", 0.4505, 0.7104, 0.7894], ["O", 0.2978, 0.8234, 0.6975], ["Ta", 0.864, 0.2569, 0.6538], ["O", 0.416, 0.2357, 0.2488], ["Ta", 0.1421, 0.6357, 0.6789], ["O", 0.4554, 0.16, 0.8006], ["Ta", 0.3377, 0.981, 0.8475], ["O", 0.0235, 0.1664, 0.5126], ["O", 0.1144, 0.6069, 0.4276], ["O", 0.6656, 0.9559, 0.4069], ["O", 0.268, 0.616, 0.6288], ["O", 0.6454, 0.2759, 0.5181], ["Ta", 0.9826, 0.3928, 0.7906], ["Ta", 0.1091, 0.0082, 0.3869], ["Ta", 0.1864, 0.431, 0.6019], ["O", 0.5514, 0.0993, 0.3006], ["O", 0.1167, 0.151, 0.3355], ["O", 0.9456, 0.8585, 0.347], ["Ta", 0.9997, 0.1897, 0.2803], ["O", 0.2165, 0.1898, 0.6954], ["Ta", 0.4057, 0.3066, 0.6676], ["O", 0.1843, 0.0022, 0.8303], ["O", 0.9138, 0.2819, 0.2483], ["O", 0.9459, 0.8032, 0.5642], ["Ta", 0.3084, 0.2588, 0.3002], ["O", 0.7377, 0.0567, 0.51], ["H", 0.9437, 0.5895, 0.2005], ["H", 0.9224, 0.9727, 0.2174], ["H", 0.1948, 0.6299, 0.3217], ["H", 0.4817, 0.2013, 0.2502], ["H", 0.5129, 0.7992, 0.8062], ["H", 0.3278, 0.4769, 0.8219], ["H", 0.1, 0.638, 0.8404], ["H", 0.3102, 0.7414, 0.8224]]}, "definitions": "The barrier for holes is the channel's valence edge less the insulator's, and that for electrons is the insulator's conduction edge less the channel's. By our own rule, the glass's valence edge passes over one filled level for every 20 anions, which in oxides usually puts it 0.2 to 0.7 eV under the highest, and with nitrogen can put it further. Its conduction edge passes over up to as many empty levels that are spread over fewer than ten atoms.", "run_times": ["r²SCAN and HSE06 on the channel in our DFT code, 2 runs (3 to 12 atoms): 8 to 30 s each on 16 vCPUs (AMD EPYC, Intel Xeon).", "melt, quench and vibrations of the glass with PET-MAD, 6 runs (102 atoms): 1,970 to 2,643 s each on 4 vCPUs (AMD EPYC).", "r²SCAN relaxation of the glass in our DFT code, 6 runs (102 atoms): 142 to 890 s each on 16 vCPUs (AMD EPYC, Intel Xeon).", "levels of the glass in our DFT code, once with HSE06 and twice with dielectric-dependent PBE0, 6 runs (102 atoms): 246 to 553 s each on 16 vCPUs (AMD EPYC).", "melt and quench of the film with PET-MAD, 16 runs (114 atoms): 677 to 2,527 s each on 4 vCPUs (AMD EPYC, Intel Xeon).", "relaxation of the sheet on the film with PET-MAD and D3, 16 runs (150 atoms): 354 to 750 s each on 4 vCPUs (AMD EPYC).", "r²SCAN+rVV10 relaxation of the stack in our DFT code, 16 runs (150 atoms): 63 to 152 s each on 16 vCPUs (AMD EPYC, Intel Xeon)."]}